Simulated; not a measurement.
{"material": "A free film of polar orthorhombic (Pca2₁) Hf0.5Zr0.5O2 with (100) faces, 6 layers of cations thick, at its crystal's own lattice, with 3 × (H2O taken up) on each face of the cell", "series": ["A free film of polar orthorhombic (Pca2₁) Hf0.5Zr0.5O2 with (100) faces, 6 layers of cations thick, at its crystal's own lattice, with both faces ended alike. What changes is the ending.", "A free film of a compound in the phase polar orthorhombic (Pca2₁) with (100) faces, 6 layers of cations thick, at its crystal's own lattice, with 3 × (H2O taken up) on each face of the cell. What changes is the compound.", "A free film of Hf0.5Zr0.5O2 with faces that come from the fluorite cube's {100}, 6 layers of cations thick, at its crystal's own lattice, with 3 × (H2O taken up) on each face of the cell. What changes is the phase and its face.", "A free film of polar orthorhombic (Pca2₁) Hf0.5Zr0.5O2 with (100) faces, 6 layers of cations thick, at its crystal's own lattice, with n × (H2O taken up) on each face of the cell. What changes is the number n."], "method": "Plane-wave PAW DFT in VASP 6.6.1, with static nuclei and a 600 eV cutoff, on a neutral periodic film of Zr6Hf6O30H12 with 14 Å of vacuum and a dipole correction. It was cut from the crystal's r²SCAN+rVV10 structure (indexed on a cell of 5.248, 5.039 and 5.061 Å at 90.0°, 90.2° and 90.0°), with a face of 5.039 × 5.061 Å at 90.0°. Hf and Zr fill alternate planes, which cross the film. Energies are on a 2×2 k-mesh that is shifted off Γ. Levels are on a 2×2 one with Γ, which can miss a band's edge, and so are HSE06's energies, as differences from r²SCAN+rVV10's. One-shot HSE06 is HSE06's energy and levels on r²SCAN+rVV10's orbitals, without self-consistency. There is no vibrational energy, substrate or electrode. The learned potential PET-MAD, with an electrostatic term of ours, relaxed 1320 arrangements of a face on 1 cut of the crystal, with the inside held, and then 48 whole films. It also relaxed 2 starts made from the forms that like films take at another thickness or strain, in a smaller cell or in a like compound, or from its own with Hf and Zr exchanged. With steps from PET-MAD, r²SCAN+rVV10 relaxed 4 structures, and this is the lowest that keeps the phase. The others ended +0.00, +0.00 and +0.01 eV from it. No larger cell was searched, and no other phase unless this film or a like one fell into it. Every atom was free, with no symmetry. The other functionals' values are single points on that structure and on its crystal's. By our own marks, a film keeps its phase if at most a twentieth of its middle layers' bonds break, as few are new, and as vectors they lie within 0.35 Å of the crystal's on average. A bond that moves by over 1.2 Å counts as broken.", "known_errors": ["r²SCAN+rVV10's adsorption energies of water, with no vibrations, against 10 heats measured on oxides' powders: 39% off on average (our mark is 25%), and 10 are too large in size; the changes between them are 59% off (mark 50%), and 26 of 33 go the right way. This missed our marks.", "r²SCAN+rVV10's adsorption energies of water and ammonia, with no vibrations, against 6 from thermal desorption off single faces of TiO2 and MgO: 24% off on average (our mark is 25%), and 5 are too large in size; the changes between them are 40% off (mark 50%), and 6 of 6 go the right way. This met our marks.", "r²SCAN+rVV10's surface energies with water, against 7 measured on powders: 62% off on average (our mark is 25%), and 0 are too large in size; the changes between them are 92% off (mark 50%), and 13 of 17 go the right way. This missed our marks.", "The crystals' ionisation energies in HSE06, one-shot or self-consistent, against 9 from photoemission on oxides and GaN: 7% off on average (our mark is 10%), and 3 are too large in size; the changes between them are 71% off (mark 50%), and 24 of 27 go the right way. This missed our marks.", "A search with twice the effort, from another seed, found a lower form, by over 0.02 J/m², in 3 of 34 films with an ending or moved ions that keep their phase. The largest gain was 0.09 J/m², or 8% of their mean surface energy.", "The records give the forms so found, but a film with no such start may have missed as much.", "With hydrogen on the faces, the levels depend on which of several nearly tied arrangements is lowest. In 33 of our first 94 watered films with several forms, those within 0.1 eV of each other differed by over 0.5 eV in the vacuum's step, and by up to 1.9 eV, or 30% of an ionisation energy.", "In PBEsol, Quantum ESPRESSO's energies for each area differ from VASP's by 1.1% on average, in 82 of our bare films.", "On average over the 306 of our bare Hf0.5Zr0.5O2 films that had both, one-shot HSE06 differs from self-consistent HSE06 by 0.2% in the energy for each area, +0.05 eV (+0.6%) in the ionisation energy and +0.13 eV (+2.4%) in the gap."], "doubts": ["Some of these results are doubtful; see the notes after them."], "thickness_at_the_crystal's_density_nm": 1.57, "r²SCAN+rVV10_phase": "Of the 42 bonds that its middle has as cut, it has broken 0, and it has made 0 new. As vectors they lie 0.02 Å from the crystal's. The coordination there is 6.8. So it keeps its phase.", "energies": {"about": "The film's energy over that of its crystal and the gases, for the area of its two faces, so it's their mean. The cell takes up 6 H2O, as free molecules at 0 K.", "surface_energy_J_per_m2": {"r²SCAN+rVV10": -0.533, "r²SCAN": -0.507, "PBEsol": -0.573, "LDA": -1.06, "one-shot HSE06": -0.307, "HSE06": -0.316}, "the_compound's_usual_phase": "monoclinic (P2₁/c)", "the_film's_energy_over_that_phase's_crystal_and_the_gases_meV_per_cation": {"r²SCAN+rVV10": -102.8, "r²SCAN": -79.8, "PBEsol": -96.9, "LDA": -237.9, "one-shot HSE06": -15.3, "HSE06": -17.3}, "its_own_crystal's_part_of_that_meV_per_cation": {"r²SCAN+rVV10": 38.7, "r²SCAN": 54.6, "PBEsol": 55.2, "LDA": 43.3, "one-shot HSE06": 66.1, "HSE06": 66.5}, "coverage": "11.76 × (H2O taken up) per nm²", "energy_of_the_change_from_the_bare_film_eV": {"for": "each (H2O taken up)", "r²SCAN+rVV10": -1.277, "r²SCAN": -1.119, "PBEsol": -1.123, "LDA": -1.529, "one-shot HSE06": -0.933, "HSE06": -0.936, "methods_agree_on_the_sign": "yes"}}, "r²SCAN+rVV10_stress": {"about": "The film's stress beyond its crystal's, as the mean of its two faces. It's positive where a face would shrink, and x is along the cell's first axis.", "surface_stress_N_per_m": {"xx": -0.34, "yy": -1.58, "xy": -0.11}}, "r²SCAN+rVV10_polarisation": {"the_crystal's_bound_charge_by_formal_charges": "0.04 e on each face of the cell (3 μC/cm²), positive on the top", "cations'_mean_shift_against_the_anions_along_x_y_and_the_normal_A": {"in_the_crystal": [0.0, -0.288, 0.015], "in_the_film's_middle": [0.0, -0.288, 0.005]}, "about_that_shift": "The film's is the crystal's, plus the mean change in each middle cation's offset from the centre of the 8 anions that are its nearest in the unstrained crystal.", "that_shift_in_the_middle_along_the_crystal's_as_percent_of_it": 100}, "levels_eV": {"the_top's_vacuum_over_the_bottom's": {"r²SCAN+rVV10": -1.3, "r²SCAN": -1.31, "PBEsol": -1.22, "LDA": -1.2, "HSE06": -1.33}, "about_the_edges": "Against the vacuum beside each face. The film's own edges are its last filled and first empty levels, wherever in the film they lie. The crystal's edges are those of the bulk, placed by the mean potential at the middle layers' cations, so they leave out surface states and confinement.", "the_film's_own_edges": {"r²SCAN+rVV10": {"top": {"ionisation_energy": 5.36, "electron_affinity": 0.74}, "bottom": {"ionisation_energy": 6.66, "electron_affinity": 2.04}, "gap": 4.61}, "one-shot HSE06": {"top": {"ionisation_energy": 6.16, "electron_affinity": 0.65}, "bottom": {"ionisation_energy": 7.46, "electron_affinity": 1.95}, "gap": 5.51}, "HSE06": {"top": {"ionisation_energy": 6.13, "electron_affinity": 0.7}, "bottom": {"ionisation_energy": 7.46, "electron_affinity": 2.03}, "gap": 5.43}}, "the_crystal's_edges": {"r²SCAN+rVV10": {"top": {"ionisation_energy": 5.25, "electron_affinity": 0.77}, "bottom": {"ionisation_energy": 6.55, "electron_affinity": 2.07}, "gap": 4.49}, "one-shot HSE06": {"top": {"ionisation_energy": 6.0, "electron_affinity": 0.3}, "bottom": {"ionisation_energy": 7.3, "electron_affinity": 1.6}, "gap": 5.71}, "HSE06": {"top": {"ionisation_energy": 6.0, "electron_affinity": 0.38}, "bottom": {"ionisation_energy": 7.33, "electron_affinity": 1.71}, "gap": 5.62}}, "change_in_the_crystal's_ionisation_energy_from_the_bare_film_as_the_faces'_mean": {"r²SCAN+rVV10": -1.98, "one-shot HSE06": -1.99, "HSE06": -1.97, "methods_agree_on_the_sign": "yes"}}, "r²SCAN+rVV10_structure": {"about": "Coordinations are Hoppe's effective ones, with their weighted bond lengths. An anion's charge is Bader's, with its hydrogens'. A face's anions are those down to 1.2 Å under its outer layer of cations.", "space_group_within_0.05_A": "P1", "its_cut_leaves_two_like_faces": true, "the_crystal": {"coordination": 6.8, "bond_A": 2.139, "bader_charge_e": 2.67, "anions": ["4 O on 3 cations at 2.11 Å, -1.33 e", "4 O on 4 cations at 2.18 Å, -1.34 e"]}, "layers_of_cations_from_the_top": {"coordination": [6.6, 6.7, 6.8, 6.8, 6.8, 6.8], "bond_A": [2.128, 2.138, 2.139, 2.139, 2.14, 2.139], "bader_charge_e": [2.67, 2.67, 2.67, 2.67, 2.67, 2.69]}, "spacings_between_them_A": [2.636, 2.626, 2.625, 2.624, 2.629], "their_changes_from_the_crystal's_percent": [0.4, 0.1, 0.0, 0.0, 0.2], "each_face's_anions_and_any_foreign_ones_inside": {"top": ["1 O on 2 cations at 2.03 Å, -1.28 e", "1 O on 3 cations at 2.14 Å, -1.35 e", "2 OH on 2 cations at 2.15 Å, -0.69 e", "1 OH2 on 0 cations, -0.01 e", "1 OH2 on 1 cation at 2.41 Å, +0.02 e"], "bottom": ["1 O on 3 cations at 2.13 Å, -1.33 e", "1 OH on 1 cation at 2.12 Å, -0.68 e", "3 OH on 2 cations at 2.15 Å, -0.67 e", "1 OH2 on 0 cations, -0.02 e"]}, "cell_A": [[5.039, 0.0, 0.0], [0.0, 5.061, 0.0], [0.0, 0.0, 34.8]], "fractional_positions": {"H": "0.4239 0.7267 0.7994; 0.1440 0.0571 0.7651; 0.1299 0.3680 0.7599; 0.3936 0.7766 0.7556; 0.7178 0.3138 0.7293; 0.2200 0.7193 0.7073; 0.0796 0.1483 0.2588; 0.7269 0.8414 0.2584; 0.4624 0.3565 0.2491; 0.1327 0.8277 0.2252; 0.0595 0.4285 0.2207; 0.8936 0.2039 0.2006", "O": "0.2913 0.7392 0.7796; 0.0751 0.1996 0.7488; 0.5864 0.4274 0.7177; 0.4605 0.9196 0.7128; 0.0763 0.5882 0.7024; 0.9307 0.0868 0.6654; 0.4511 0.4753 0.6461; 0.4677 0.9807 0.6398; 0.9241 0.5856 0.6259; 0.0685 0.0880 0.5865; 0.5412 0.4703 0.5712; 0.5384 0.9752 0.5656; 0.0750 0.5851 0.5502; 0.9323 0.0884 0.5105; 0.4611 0.4729 0.4958; 0.4618 0.9767 0.4906; 0.9265 0.5871 0.4746; 0.0710 0.0913 0.4351; 0.5396 0.4749 0.4203; 0.5417 0.9785 0.4155; 0.0746 0.5903 0.3990; 0.9271 0.0969 0.3601; 0.4644 0.4775 0.3448; 0.4495 0.9785 0.3409; 0.9262 0.6023 0.3223; 0.0924 0.1280 0.2869; 0.5301 0.4623 0.2698; 0.5945 0.9625 0.2689; 0.0770 0.6943 0.2434; 0.0674 0.2400 0.2107", "Hf": "0.2799 0.2237 0.6865; 0.7351 0.2274 0.6112; 0.2701 0.2233 0.5355; 0.7323 0.2250 0.4602; 0.2699 0.2273 0.3850; 0.7249 0.2285 0.3113", "Zr": "0.7219 0.7254 0.6775; 0.2659 0.7233 0.6013; 0.7342 0.7244 0.5260; 0.2668 0.7260 0.4505; 0.7344 0.7285 0.3749; 0.2688 0.7338 0.2974"}}, "notes_on_the_results": {"doubts": ["The bare film that its change counts from is only metastable, 0.04 J/m² over one that has left the phase, in r²SCAN+rVV10.", "Some of its molecules are on no cation, and can turn at little cost, so its levels and the vacuum's step are those of just one of many nearly tied arrangements."]}, "run_times": ["a crystal's r²SCAN+rVV10 relaxation in VASP, with steps from PET-MAD, 2 runs (12 atoms): 255 to 281 s each on 16 vCPUs (AMD EPYC, Intel Xeon).", "a search of the faces with the learned potential PET-MAD, 5 runs (36 to 54 atoms): 199 to 966 s each on 16 vCPUs (AMD EPYC, Intel Xeon).", "a film's r²SCAN+rVV10 relaxation in VASP, with steps from PET-MAD, 6 runs (36 to 54 atoms): 528 to 1,166 s each on 16 vCPUs (AMD EPYC, Intel Xeon).", "relaxations with the learned potential PET-MAD, 5 runs (36 to 54 atoms): 28 to 48 s each on 8 vCPUs (AMD EPYC, Intel Xeon).", "a film's single points in VASP, in r²SCAN+rVV10, r²SCAN, PBEsol and the LDA, with Bader's charges by critic2, 2 runs (36 to 54 atoms): 488 to 1,376 s each on 16 vCPUs (AMD EPYC).", "a film's one-shot HSE06 single point in VASP, after one in r²SCAN+rVV10, 2 runs (36 to 54 atoms): 352 to 613 s each on 16 vCPUs (AMD EPYC).", "a film's HSE06 single point in VASP, after one in r²SCAN+rVV10, 2 runs (36 to 54 atoms): 1,780 to 4,893 s each on 32 vCPUs (AMD EPYC).", "a crystal's single points in VASP, in r²SCAN+rVV10, r²SCAN, PBEsol and the LDA, with Bader's charges by critic2 (12 atoms): 170 s on 8 vCPUs (AMD EPYC).", "a crystal's one-shot HSE06 single point in VASP, after one in r²SCAN+rVV10, 3 runs (12 atoms): 130 to 210 s each on 8 vCPUs (AMD EPYC).", "a crystal's HSE06 single point in VASP, after one in r²SCAN+rVV10 (12 atoms): 836 s on 16 vCPUs (AMD EPYC).", "a crystal's single points in VASP, in r²SCAN+rVV10, r²SCAN, PBEsol and the LDA, with Bader's charges by critic2, 2 runs (12 atoms): 169 to 322 s each on 16 vCPUs (AMD EPYC).", "a crystal's HSE06 single point in VASP, after one in r²SCAN+rVV10, 2 runs (12 atoms): 929 to 1,161 s each on 32 vCPUs (AMD EPYC).", "a molecule's r²SCAN+rVV10 relaxation in VASP, and its single points in the other functionals (3 atoms): 457 s on 16 vCPUs (AMD EPYC)."]}